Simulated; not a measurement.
{"formula": "Cu2ZnO4", "space_group": "P-1", "property": "electric field gradients and quadrupole couplings", "method": {"name": "r²SCAN", "program": "dft", "known_error": "In our tests on 74 crystals, 83 quadrupole couplings of various elements lay typically 10% from the measured ones, and within 25% four times in five, though small ones can be far off."}, "notes": ["The gradients are for atoms at rest. Vzz is the tensor's principal value of largest size. A coupling is the size of eQVzz/h, for the isotope's tabulated quadrupole moment Q (Stone, IAEA, INDC(NDS)-0833, 2021). A site's number counts its element's sites in the structure's order.", "The remaining notes are on the crystal's structure and ground state.", "The gap of an oxide of Zn, Cd, In or tetravalent Sn in r²SCAN is often half the real one."], "caution": "Some of these results are doubtful; see the notes after them.", "values": {"sites": {"Cu1": {"Vzz_1e21_V_per_m2": -11.4, "asymmetry": 0.06, "Vzz_axis": "at 87° to its shortest bond (to O)", "isotope": "63Cu", "quadrupole_coupling_size_MHz": 60.9, "highest_NQR_line_MHz": 30.4}, "Cu2": {"Vzz_1e21_V_per_m2": -9.56, "asymmetry": 0.15, "Vzz_axis": "at 85° to its shortest bond (to O)", "isotope": "63Cu", "quadrupole_coupling_size_MHz": 50.9, "highest_NQR_line_MHz": 25.5}, "Cu3": {"Vzz_1e21_V_per_m2": -16.2, "asymmetry": 0.12, "Vzz_axis": "at 83° to its shortest bond (to O)", "isotope": "63Cu", "quadrupole_coupling_size_MHz": 86.3, "highest_NQR_line_MHz": 43.3}, "Cu4": {"Vzz_1e21_V_per_m2": -15.1, "asymmetry": 0.03, "Vzz_axis": "at 84° to its shortest bond (to O)", "isotope": "63Cu", "quadrupole_coupling_size_MHz": 80.4, "highest_NQR_line_MHz": 40.2}, "Zn1": {"Vzz_1e21_V_per_m2": 6.38, "asymmetry": 0.27, "isotope": "67Zn", "quadrupole_coupling_size_MHz": 18.8, "highest_NQR_line_MHz": 5.57}, "Zn2": {"Vzz_1e21_V_per_m2": 5.24, "asymmetry": 0.17, "isotope": "67Zn", "quadrupole_coupling_size_MHz": 15.4, "highest_NQR_line_MHz": 4.61}, "O1": {"Vzz_1e21_V_per_m2": 7.05, "asymmetry": 0.92, "isotope": "17O", "quadrupole_coupling_size_MHz": 4.37, "highest_NQR_line_MHz": 1.17}, "O2": {"Vzz_1e21_V_per_m2": -9.59, "asymmetry": 0.11, "isotope": "17O", "quadrupole_coupling_size_MHz": 5.94, "highest_NQR_line_MHz": 1.78}, "O3": {"Vzz_1e21_V_per_m2": -10.5, "asymmetry": 0.1, "isotope": "17O", "quadrupole_coupling_size_MHz": 6.52, "highest_NQR_line_MHz": 1.95}, "O4": {"Vzz_1e21_V_per_m2": -13.1, "asymmetry": 0.11, "isotope": "17O", "quadrupole_coupling_size_MHz": 8.08, "highest_NQR_line_MHz": 2.42}, "O5": {"Vzz_1e21_V_per_m2": -11.0, "asymmetry": 0.32, "isotope": "17O", "quadrupole_coupling_size_MHz": 6.82, "highest_NQR_line_MHz": 2.01}, "O6": {"Vzz_1e21_V_per_m2": -8.34, "asymmetry": 0.86, "isotope": "17O", "quadrupole_coupling_size_MHz": 5.16, "highest_NQR_line_MHz": 1.4}, "O7": {"Vzz_1e21_V_per_m2": -8.8, "asymmetry": 0.06, "isotope": "17O", "quadrupole_coupling_size_MHz": 5.45, "highest_NQR_line_MHz": 1.63}, "O8": {"Vzz_1e21_V_per_m2": -11.1, "asymmetry": 0.42, "isotope": "17O", "quadrupole_coupling_size_MHz": 6.85, "highest_NQR_line_MHz": 1.99}}}, "structure": {"cell": {"a": 3.2, "b": 9.087, "c": 10.003, "alpha": 88, "beta": 81.36, "gamma": 82.41}, "sites": [["Cu", "2i", -0.0051, 0.0729, 0.1163], ["Cu", "2i", 0.1669, 0.5657, 0.882], ["Cu", "2i", 0.1671, 0.4264, 0.6083], ["Cu", "2i", 0.2435, 0.0637, 0.6118], ["Zn", "2i", 0.3819, 0.7352, 0.1692], ["Zn", "2i", 0.226, 0.2322, 0.3409], ["O", "2i", 0.215, 0.7481, 0.7985], ["O", "2i", 0.1045, 0.6148, 0.5333], ["O", "2i", 0.1108, 0.3786, 0.9507], ["O", "2i", 0.2067, 0.8923, 0.0435], ["O", "2i", 0.1852, 1.011, 0.2718], ["O", "2i", 0.1659, 0.243, 0.6974], ["O", "2i", 0.3806, 0.8802, 0.5331], ["O", "2i", 0.4831, 0.4788, 0.7344]], "relaxed_in": "r²SCAN", "starting_structure": "a calculated one from the Alexandria database"}, "ground_state": {"method": "r²SCAN", "program": "dft", "energy_above_hull_meV_per_atom": 43, "magnetic_order": "none"}, "notes_on_the_results": {"notes": ["By Löwdin's projections, Cu1's d orbitals hold 9.14 electrons, and dxy + dx²−y² − (dxz + dyz)/2 − dz² is −0.68, with z along the axis of Vzz; Cu3's d orbitals hold 9.13 electrons, and dxy + dx²−y² − (dxz + dyz)/2 − dz² is −0.68, with z along the axis of Vzz; Cu4's d orbitals hold 9.14 electrons, and dxy + dx²−y² − (dxz + dyz)/2 − dz² is −0.67, with z along the axis of Vzz. These counts move charge from anions to cations, so they compare only between sites with like neighbours, and to about 0.03 electron. A positive imbalance makes Vzz more positive, but uneven p orbitals, which aren't counted, often outweigh it.", "Where the asymmetry is near 1, Vzz's sign and axis say little.", "The remaining notes are on the crystal's structure and ground state.", "The crystal's relaxation moved far from the starting structure.", "The crystal lies 43 meV per atom above another structure of this formula, one from the Materials Project in space group Fd-3m."]}, "run_times": {"this_property": ["r²SCAN single point with electric field gradients (28 atoms, 144 k-points): 29 s on 16 vCPUs (AMD EPYC).", "r²SCAN single point (28 atoms, 144 k-points): 38 s on 16 vCPUs (AMD EPYC).", "Together these used 18 vCPU-minutes."]}}